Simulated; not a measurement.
{"formula": "In2HfO5", "space_group": "Pnma", "property": "Bader charges", "method": {"name": "r²SCAN, with Bader's analysis of the density", "program": "our DFT code", "known_error": "In our tests on over 100 crystals, our DFT code's and VASP's mean charges of an element differed by 0.01 e in the median, and by about 0.3 e at most, in perchlorates, where our DFT code's match a calculation with all the electrons."}, "notes": ["Sites are numbered by element in the order of the structure's list, and are given only where an element's atoms differ by 0.05 e or more.", "A Bader charge is not an oxidation state: in a salt it's usually smaller, and in an alloy it also counts how the atoms share the space.", "Our own script averages the atoms' charges, and gives any maximum of the density on a bond between two like atoms of a non-metal or metalloid to those atoms.", "The values leave out spin–orbit coupling.", "The remaining notes are on the crystal's structure and ground state.", "The gap of an oxide of Zn, Cd, In or tetravalent Sn in r²SCAN is often half the real one."], "values": {"mean_charges_e": {"In": 1.96, "Hf": 2.68, "O": -1.32}, "charges_of_unlike_sites_e": {"O1": -1.34, "O2": -1.31, "O3": -1.32, "O4": -1.35, "O5": -1.27}, "mean_basin_volumes_Å3": {"In": 12.6, "Hf": 10.0, "O": 13.4}}, "structure": {"cell": {"a": 7.367, "b": 3.629, "c": 15.323}, "sites": [["In", "4c", 0.0967, 0.25, 0.0859], ["In", "4c", 0.1698, 0.25, 0.7408], ["Hf", "4c", 0.1123, 0.25, 0.4231], ["O", "4c", 0.2643, 0.25, 0.3173], ["O", "4c", 0.3576, 0.25, 0.5012], ["O", "4c", 0.3711, 0.25, 0.15], ["O", "4c", 0.408, 0.25, 0.9668], ["O", "4c", 0.4316, 0.25, 0.6787]], "relaxed_in": "r²SCAN", "starting_structure": "a calculated one from the Alexandria database"}, "ground_state": {"method": "r²SCAN", "program": "our DFT code", "energy_above_hull_meV_per_atom": 109, "magnetic_order": "none"}, "run_times": {"this_property": ["Our DFT code, r²SCAN single point with Bader charges (32 atoms, 96 k-points): 22 s on 16 vCPUs (AMD EPYC)."]}}